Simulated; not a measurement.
{"step": "CHCHCCO* → C2H2* + CCO*", "face": "Cu(111)", "about": "Part of a network of reactions for the thermal atomic layer deposition of Cu on itself. The slab was cut from the crystal at rev-vdW-DF2's lattice (a = 3.608 Å), and is 6.2 Å thick, with its lowest 50% of atoms held. In rev-vdW-DF2's tests of this slab with Cl, CO and an adatom, a finer k-mesh than the energies' moved an energy of adsorption by up to 0.02 eV (1.4%), a wider cell (where the site was the same) by 0.03 eV (2.2%), and more held layers by 0.04 eV (3.0%), where the percentages are of those energies' mean size.", "method": "Plane-wave PAW DFT in our DFT code. rev-vdW-DF2 made the structures and vibrations, from starts that learned potentials proposed, and r²SCAN+rVV10, optB88-vdW and RPBE are single points on those structures. optB88-vdW is close kin to rev-vdW-DF2, so their agreement shows little, and RPBE has no dispersion, so it binds large fragments too weakly. A star marks what is adsorbed. Each fragment is alone in its cell on a clean face, where a film that grows is crowded and rough. Energies are electronic, with no zero-point energy unless they say so. The slab is Cu64, with its lowest 32 atoms held, in a cell of 0.90 nm² by 22.5 Å, with a dipole correction. Its k-mesh is 2×2 shifted for structures and 4×4 shifted for energies, which are extrapolated from a Gaussian smearing of 0.2 eV. Each energy had a search for lower electronic states. rev-vdW-DF2's also tested for a magnet, and the other methods have spin only where it found one. Wavenumbers are with the slab held still, so by the reduced mass the stretch of a bond to one of its atoms is too low, by up to about half where that atom is much the lighter. Reactants and products are each at their lowest found, and apart, from runs that aren't among those timed here. Atoms count as bonded within 1.22 times the sum of their covalent radii plus 0.1 Å, and hollows of different stacking aren't told apart.", "search": "The learned potential PET-MAD began 18 scans and 40 guesses with the bonds half made, and refined the lowest, which it also tried at 24 other places. Another learned potential climbed from 32 copies of the lowest tops. DFT tried 2 of the lowest paths, and a lower one may exist. Moves between sites and conformers are taken to be faster than the step. One calculator jumped between all these structures, which is the likely cause of any warning on its trajectory's energy.", "known_errors": ["Against 15 barriers of small molecules on Ru, Rh, Ir and NiAl, derived from measurements (three are those of functionals that match molecular beams, one of them RPBE), the mean absolute error was 0.41 eV (46% of the mean size) in rev-vdW-DF2, 0.50 (55%) in r²SCAN+rVV10, 0.35 (39%) in optB88-vdW and 0.16 (18%) in RPBE. On average rev-vdW-DF2 put the 7 from the gas 0.56 eV (77%) too low, the 5 splittings on the surface 0.29 eV (31%) too low and the 3 recombinations 0.28 eV (22%) too high. In rev-vdW-DF2, 29 differences between them of over 0.2 eV (0.87 on average) were 58% off, and 86% had the right sign. So rev-vdW-DF2 missed our pass mark (0.2 eV and 25%, with differences under 50% off and 85% right in sign). RPBE met it. Trends between faces are barely tested. No measured case had a halogen, a precursor or a large ligand, or was on Mo or a silicide.", "A random 162 steps were searched again on PET-MAD alone, about three times as hard and from another seed. In rev-vdW-DF2 its top was over 0.1 eV lower (about 14% of a typical barrier) in 24, and that much higher in 11. Only 10 of the lower ones were converged saddles that lead to the products, and those were at most 0.5 eV lower.", "As a test of the program alone, VASP made r²SCAN+rVV10 single points on the same structures for 1099 steps of smaller fragments without spin. Its barriers differed from our DFT code's by a mean 0.004 eV (0.6% of their mean size), and by at most 0.03."], "outcome": "The top is a saddle that was converged on DFT's forces, with a negative curvature along its mode. DFT relaxations from its two sides gave the structures before and after it. Those could stop at 0.05 eV/Å, so either may be a shelf and no true minimum.", "top_above_the_reactants_eV": {"rev-vdW-DF2": 1.23, "r²SCAN+rVV10": 1.23, "optB88-vdW": 1.27, "RPBE": 1.27, "range": "0.04 eV, 3% of their mean size (0.04 eV without RPBE)"}, "reaction_energy_eV": {"rev-vdW-DF2": 0.21, "r²SCAN+rVV10": 0.02, "optB88-vdW": 0.26, "RPBE": 0.19, "range": "0.24 eV, 141% of their mean size (0.24 eV without RPBE)", "signs": "too near zero to tell"}, "rates": {"about": "By transition-state theory, at kT/h over the highest in free energy of the top and the two sides, with no tunnelling, diffusion or count of equivalent paths. Where two fragments meet, a constant is per site, and is to be multiplied by both coverages. The adsorbate's atoms vibrate harmonically on a rigid slab, with imaginary modes and those under 50 cm⁻¹ raised to that, which understates the entropy of what is loosely bound.", "°C": [200, 300, 400], "forward": {"rev-vdW-DF2_zero_point_change_to_the_top_eV": -0.07, "rev-vdW-DF2_prefactor_over_the_top_at_300_°C_per_s": "3.8e+12", "log10_rate_constant_per_s": {"rev-vdW-DF2": [0.1, 2.3, 3.9], "r²SCAN+rVV10": [0.2, 2.4, 3.9], "optB88-vdW": [-0.3, 2.0, 3.6], "RPBE": [-0.3, 2.0, 3.6], "range": [0.5, 0.4, 0.3], "range_without_RPBE": [0.5, 0.4, 0.3]}}, "backward": {"rev-vdW-DF2_zero_point_change_to_the_top_eV": -0.01, "rev-vdW-DF2_prefactor_over_the_top_at_300_°C_per_s": "4.9e+12", "log10_rate_constant_per_s": {"rev-vdW-DF2": [1.9, 3.8, 5.1], "r²SCAN+rVV10": [0.0, 2.2, 3.8], "optB88-vdW": [2.1, 3.9, 5.3], "RPBE": [1.3, 3.3, 4.7], "range": [2.1, 1.7, 1.5], "range_without_RPBE": [2.1, 1.7, 1.5]}}}, "in_rev-vdW-DF2": {"apart": {"CHCHCCO*": "C to 3 Cu; C to 1 Cu; C to 2 Cu", "C2H2*": "C to 3 Cu (×2)", "CCO*": "C to 3 Cu"}, "along_the_path": {"before": {"eV_against_the_top_on_the_structures_mesh": -1.24, "parting_C3–C5_Å": 1.46, "bonded": "C to 3 Cu; C to 1 Cu; C to 2 Cu"}, "top": {"eV_against_the_top_on_the_structures_mesh": 0.0, "parting_C3–C5_Å": 2.06, "bonded": "C to 2 Cu (×2); C to 3 Cu"}, "after": {"eV_against_the_top_on_the_structures_mesh": -0.71, "parting_C3–C5_Å": 3.08, "bonded": "C to 3 Cu (×3)"}}, "at_the_top": {"bonds_to_the_slab_Å": {"C1–Cu(s)": [1.96, 2.12], "C3–Cu(s)": [2.0, 2.36], "C5–Cu(s)": [1.94, 2.0, 2.08]}, "own_bonds_Å": {"C1–H2": 1.1, "C1–C3": 1.37, "C3–H4": 1.09, "C5–C6": 1.32, "C6–O7": 1.17}, "bader_charge_e": -0.92, "bader_charges_e": {"C1": -0.31, "H2": 0.06, "C3": -0.21, "H4": 0.08, "C5": -0.28, "C6": 0.81, "O7": -1.07}, "work_function_eV": {"clean": 5.02, "with_it": 4.99}, "d_band_centre_of_the_bonded_atoms_when_clean_eV": -2.44, "largest_move_of_a_slab_atom_Å": 0.17, "wavenumbers_cm-1": "360i 41 74 174 249 277 303 360 397 505 514 566 657 839 979 1105 1246 1269 2073 3007 3043", "structure_Å": "C1 0.00 0.00 1.63; H2 0.75 -0.17 2.41; C3 -0.92 1.00 1.77; H4 -1.03 1.69 2.61; C5 -2.88 0.51 1.34; C6 -3.27 0.36 2.59; O7 -3.62 0.20 3.70; Cu(s) -0.46 -1.08 0.06; Cu(s) 0.73 1.29 0.11; Cu(s) -1.79 1.43 0.03; Cu(s) -3.08 -1.00 0.05; Cu(s) -4.36 1.29 0.10"}}, "run_times": ["a search for a fragment's poses with the learned potential PET-MAD (71 atoms): 562 s on 16 vCPUs (Intel Xeon).", "a search for a step's saddles with the learned potential PET-MAD (71 atoms): 782 s on 16 vCPUs (AMD EPYC).", "rev-vdW-DF2 search for a saddle and its ends in our DFT code, with the learned potential PET-MAD choosing the steps (71 atoms): 532 s on 16 vCPUs (AMD EPYC).", "rev-vdW-DF2 relaxation of a slab in our DFT code (64 atoms): 33 s on 16 vCPUs (AMD EPYC).", "rev-vdW-DF2 single point on a slab in our DFT code, with a search for lower electronic states, 3 runs (64 to 71 atoms): 61 to 533 s each on 16 vCPUs (AMD EPYC, Intel Xeon).", "r²SCAN+rVV10 single point on a slab in our DFT code, with a search for lower electronic states, 2 runs (64 to 71 atoms): 156 to 641 s each on 16 vCPUs (AMD EPYC, Intel Xeon).", "optB88-vdW single point on a slab in our DFT code, with a search for lower electronic states, 2 runs (64 to 71 atoms): 51 to 64 s each on 16 vCPUs (AMD EPYC).", "RPBE single point on a slab in our DFT code, with a search for lower electronic states, 2 runs (64 to 71 atoms): 42 to 57 s each on 16 vCPUs (AMD EPYC).", "searches for saddles and their ends with a learned potential, and not DFT (71 atoms): 18 s on one shared H100.", "rev-vdW-DF2 force constants of an adsorbate by finite differences in our DFT code, 2 runs (71 atoms): 610 to 881 s each on 16 vCPUs (Intel Xeon)."]}